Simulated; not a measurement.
{"formula": "Mg6HfS8", "space_group": "Fm-3m", "property": "surface energy and band edges", "of": {"face": "(2 1 0)", "terminations": ["Mg2S2 (out of Mg2HfS4), with Mg4S4 at 1.17 Å beneath it as cut", "HfS2 (out of Mg2HfS4), with Mg4S4 at 1.17 Å beneath it as cut"]}, "method": {"name": "r²SCAN on a slab, with HSE06 for the band edges that are marked so", "program": "dft", "known_error": "In our tests on ten faces, ionisation energies were on average 0.4 eV off in HSE06 and 0.8 in r²SCAN, and up to 1.1 and 1.7 too low (MgO), and seven faces' affinities 0.3 and 0.4 eV off on average, and up to 0.9 and 1.2; the surface energy is untested."}, "notes": ["The band edges are the crystal's own, and leave out the face's states in the gap, which either side may hold.", "The cut shares one plane's atoms unevenly between the two sides, and a face that ends in a whole plane can have very different values.", "The cut breaks 14.8 Mg–S (2.61 Å) and 2.5 Hf–S (2.55 Å) bonds per nm², for the two new faces together.", "The slab's two sides differ, so its energy and stress are their means, and any pair of numbers is in the order of the terminations.", "The slab is bare and stoichiometric. A learned potential (PET-OMat) chose its cut and starting positions, from which r²SCAN relaxed it, with its middle held. A reconstruction may have been missed.", "The values leave out spin–orbit coupling.", "The remaining notes are on the crystal's structure and ground state.", "The gap in r²SCAN is typically 20 to 30% too narrow, by our tests."], "values": {"mean_surface_energy_J_per_m2": 0.79, "ionisation_energy_eV": [5.98, 6.1], "electron_affinity_eV": [3.2, 3.32], "ionisation_energy_hse06_eV": [6.34, 6.42], "electron_affinity_hse06_eV": [2.96, 3.04], "filled_surface_states_above_valence_top_eV": 0.59, "mean_tensile_surface_stress_averaged_over_directions_N_per_m": 0.5, "outer_atoms_move_out_from_slab_middle_A": [{"S": {"least": 0.09, "greatest": 0.43}, "Mg": -0.25}, {"Hf": -0.4, "S": 0.21}]}, "structure": {"cell": {"a": 10.428}, "sites": [["Mg", "24d", 0, 0.25, 0.25], ["Hf", "4a", 0, 0, 0], ["S", "8c", 0.25, 0.25, 0.25], ["S", "24e", 0.2441, 0, 0]], "relaxed_in": "r²SCAN", "starting_structure": "a calculated one, made by putting other elements into a structure from the Materials Project or the Crystallography Open Database and relaxing it with the learned potential PET-OMat", "slab": {"atoms": 120, "thickness_A": 18.7, "surface_cell": {"a": 10.43, "b": 12.77, "gamma": 114.1}}}, "ground_state": {"method": "r²SCAN", "program": "dft", "energy_above_hull_meV_per_atom": 10, "magnetic_order": "none"}, "notes_on_the_results": {"notes": ["Another cut of this face gives 0.77 J/m², as the mean of its two sides."]}, "run_times": {"this_property": ["The learned potential PET-OMat, first guess at the structure, which DFT may not use (15 atoms): 13 s on 4 vCPUs (AMD EPYC).", "The learned potential PET-OMat, screening and relaxations of candidate slabs, 2 runs (at most 128 atoms): 95 s (1 face) and 4.9 min (8 faces) on 16 vCPUs (AMD EPYC).", "r²SCAN single point, 6 runs: from 9 s (15 atoms, 45 k-points) to 32 s (45 atoms, 9 k-points, cell with vacuum) on 4 vCPUs (AMD EPYC), summing to 1.9 min.", "r²SCAN single point, 8 runs (cell with vacuum): from 17 s (75 atoms, 2 k-points) to 46 s (120 atoms, 4 k-points) on 16 vCPUs, summing to 4.3 min.", "r²SCAN relaxation in a fixed cell, 6 runs (cell with vacuum): from 16 s (30 atoms, 9 k-points, 4 steps) to 2.4 min (120 atoms, 4 k-points, 6 steps) on 16 vCPUs, summing to 5.7 min.", "r²SCAN single point with band energies, 3 runs (bands at 10 k-points, cell with vacuum): from 17 s (45 atoms, 9 k-points) to 2.5 min (120 atoms, 4 k-points) on 16 vCPUs (AMD EPYC), summing to 5.0 min.", "r²SCAN single point with band energies (15 atoms, 3×3×3 k-mesh, bands at 1 k-point): 5 s on 4 vCPUs (AMD EPYC).", "HSE06 single point with band energies (15 atoms, 3×3×3 k-mesh, bands at 1 k-point): 11 s on 16 vCPUs (AMD EPYC).", "HSE06 single point, 3 runs (cell with vacuum): from 26 s (30 atoms, 4 k-points) to 98 s (75 atoms, 2 k-points) on 16 vCPUs (AMD EPYC), summing to 3.2 min.", "Together these used 6.8 vCPU-hours.", "These runs were for 3 cuts of its faces together."]}}